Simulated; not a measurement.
{"formula": "C16H11F3N2O3", "space_group": "P-1", "property": "spin–orbit splittings at the band edges", "method": {"name": "r²SCAN with spin–orbit coupling", "program": "dft", "known_error": "In our tests on 11 semiconductors with no atom heavier than tellurium, r²SCAN's split-off energies were typically 5% under the measured ones (in Carrier and Wei, arXiv:cond-mat/0403409), while its gaps are usually too narrow, and its spin splittings have had only one test against measurement (Sakano et al., arXiv:1205.3005)."}, "notes": ["The bands, and so the gap, were made self-consistent with spin–orbit coupling, with no atom moved.", "The crystal has an inversion, which with time reversal keeps every level twofold, so no band's spins are split.", "Coordinates of k are in the reciprocal axes of the conventional cell.", "The remaining notes are on the crystal's structure and ground state.", "In a crystal of molecules, the gap in r²SCAN+rVV10 was typically 35 to 45% narrower than by G₀W₀ in our tests."], "caution": "The crystal's structure or ground state is in some doubt; see the notes after the results.", "structure": {"cell": {"a": 7.037, "b": 9.912, "c": 11.087, "alpha": 70.45, "beta": 69.85, "gamma": 78.98}, "sites": [["C", "2i", 0.0039, 0.3397, 0.2233], ["C", "2i", 0.0698, 0.0186, 0.2322], ["C", "2i", 0.0851, 0.1377, 0.12], ["C", "2i", 0.0887, 0.3438, 0.4186], ["C", "2i", 0.1314, 0.5338, 0.7928], ["C", "2i", 0.1441, 0.3004, 0.3018], ["C", "2i", 0.163, 0.8867, 0.2159], ["C", "2i", 0.1881, 0.1284, 0.9906], ["C", "2i", 0.2208, 0.315, 0.4936], ["C", "2i", 0.2721, 0.8761, 0.087], ["C", "2i", 0.2813, -0.003, 0.9752], ["C", "2i", 0.3371, 0.2298, 0.261], ["C", "2i", 0.3391, 0.6239, 0.1671], ["C", "2i", 0.4103, 0.2416, 0.4534], ["C", "2i", 0.4529, 0.7865, 0.4622], ["C", "2i", 0.4688, 0.1997, 0.337], ["H", "2i", -0.0124, 0.0285, 0.3318], ["H", "2i", 0.0588, 0.5996, 0.5507], ["H", "2i", 0.1529, 0.7942, 0.3033], ["H", "2i", 0.1972, 0.2231, 0.9046], ["H", "2i", 0.1786, 0.3488, 0.5836], ["H", "2i", 0.1759, 0.6141, 0.212], ["H", "2i", 0.3655, -0.0142, 0.8765], ["H", "2i", 0.3871, 0.2019, 0.1678], ["H", "2i", 0.4096, 0.6173, 0.2429], ["H", "2i", 0.4092, 0.5388, 0.1203], ["H", "2i", 0.3829, 0.8559, 0.6951], ["O", "2i", 0.1837, 0.4348, 0.744], ["O", "2i", 0.2068, 0.5366, 0.8947], ["O", "2i", 0.3759, 0.7553, 0.0611], ["N", "2i", 0.0094, 0.726, 0.8627], ["N", "2i", 0.1324, 0.6578, 0.9334], ["F", "2i", 0.2808, 0.8687, 0.5024], ["F", "2i", 0.3956, 0.6633, 0.4633], ["F", "2i", 0.455, 0.1459, 0.6678]], "relaxed_in": "r²SCAN+rVV10", "starting_structure": "a measured one from the Crystallography Open Database"}, "values": {"r²SCAN_gap_without_the_coupling_eV": 2.63, "r²SCAN_gap_with_the_coupling_eV": 2.63, "valence_top_at": "near k = (0.04, 0.08, 0.54)", "conduction_bottom_at": "near k = (−0.04, 0.25, 0.29)", "valence_spin_splitting_meV": 0, "valence_spin_splitting_coefficient_α_eV_Å": 0, "conduction_spin_splitting_meV": 0, "conduction_spin_splitting_coefficient_α_eV_Å": 0}, "ground_state": {"method": "r²SCAN+rVV10", "program": "dft", "energy_above_hull_meV_per_atom": 363, "magnetic_order": "none"}, "notes_on_the_results": {"notes": ["Without the coupling, neither edge is a threefold level that lies clear of the other bands, so no split-off energy is given.", "The remaining notes are on the crystal's structure and ground state.", "Its volume ends 9% smaller and its cell's a ends 6% shorter than in the measured structure from which it began. The calculation leaves out thermal and zero-point expansion."]}, "run_times": {"this_property": ["r²SCAN single point, 2 runs (70 atoms): 20 s (18 k-points) and 39 s (60 k-points) on 16 vCPUs (Intel Xeon).", "r²SCAN single point with band energies, 2 runs (70 atoms, 18 k-points): 51 s (bands at 45 k-points) and 58 s (bands at 78 k-points) on 16 vCPUs (Intel Xeon).", "r²SCAN+SOC single point with band energies (70 atoms, 18 k-points, with a search for the band edges over many further k-points): 46 s on 16 vCPUs (Intel Xeon).", "Together these used 57 vCPU-minutes."]}}